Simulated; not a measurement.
{"formula": "Ba5LaTe6", "space_group": "C2/m", "property": "magnetic ground state among collinear orders", "method": {"name": "r²SCAN+rVV10", "program": "dft", "known_error": "On metals with no moment on V to Ni or in an f shell in our tests, it told rightly whether a magnet has a net moment or is an antiferromagnet in 4 of 7, gave moments to 7 of 18 that have no magnetic order, and made weak magnets' moments several times too large. Its competing phases and elements may have used any of our builds. Put on one zero, their energies agreed within 0.13 meV per atom in nine of ten, but about one magnetic run in fifty ended in another state."}, "notes": ["The values leave out spin–orbit coupling."], "structure": {"cell": {"a": 8.458, "b": 14.637, "c": 8.439, "beta": 109.51}, "sites": [["Ba", "2a", 0, 0, 0], ["Ba", "4g", 0, 0.3292, 0], ["Ba", "4h", 0, 0.1656, 0.5], ["La", "2d", 0, 0.5, 0.5], ["Te", "4i", 0.2636, 0, 0.7433], ["Te", "8j", 0.2391, 0.3406, 0.7399]], "relaxed_in": "r²SCAN+rVV10", "starting_structure": "a calculated one from the Alexandria database"}, "values": {"magnetic_order": "none", "kind_of_order_is_decided_in_this_method": true, "net_moment_μB_per_formula_unit": 0.0}, "ground_state": {"method": "r²SCAN+rVV10", "program": "dft", "energy_above_hull_meV_per_atom": 20}, "notes_on_the_results": {"notes": ["No lower state came from starting with parallel spins.", "The ground state's Fermi level lies about 0.5 eV above a gap of about 1.8 eV, with 1 electron between them for every 12 atoms."]}}